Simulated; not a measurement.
{"material": "amorphous Sb₃₉Ge₁₉Te₂₄Se₁₈", "family": "selector and phase-change alloys", "design": {"base": "Sb", "second": "Ge", "second_percent": 19, "third": "Se", "third_percent": 18, "fourth": "Te", "fourth_percent": 24}, "nominal_atomic_percent": {"Ge": 19.0, "Sb": 39.0, "Se": 18.0, "Te": 24.0}, "method": "One cell of this glass, which learned potentials quenched from the melt and DFT then relaxed. One cell's values scatter about the glass's. The melts were cooled under a load, which was chosen to bring six trial glasses near their measured densities. So fast a quench leaves more disorder than a real glass has, and the composition may really crystallise or unmix. VASP then calculated the cells in r²SCAN+rVV10 at one k-point, without spin. A cell counts as relaxed if no force is over 0.15 eV/Å. A learned potential proposes how the ions follow a strain or a field, and directions in which it slides are pinned. That can leave one cell's modulus a fifth too high. The moduli are Voigt's averages, an upper bound. Neighbours are counted within 0.4 Å of the sum of their covalent radii but not across four-membered rings, and their means are over the atoms. The mean bond length averages each kind of bond's median. The formation energy is from the elements' crystals and molecules, whose runs had their own cutoff and k-meshes, with no correction. The electrons' responses are plain r²SCAN's. The spectrum is of independent electrons on a finer mesh, with the empty bands raised by HSE06's shift. Tauc's line is fitted where α is 100,000 to 400,000 per cm. The index is at 1550 nm, from that spectrum alone. The index leaves out the defects' absorption, below the Tauc gap or under 0.25 eV in r²SCAN. A nearly gapless cell's index can be a fifth from the others'.", "check_against_measurements": {"summary": "Against measurements on chalcogenide films and glasses, this method's mean error, and its root-mean-square error in a change, were: density 3% low and 4% (32 cases, and 1 with no value); Young's modulus 14% low and 20% (32 cases); index 7% high and 11% (18 cases); dielectric constant κ 4% high and 24% (8 cases, and 2 with no value); Tauc gap 22% low and 29% (27 cases). Over amorphous materials of all sorts, they were 1% high and 2% for 50 bond lengths, and 1% high and 13% for 53 coordination numbers. Between like materials the Tauc gap did no better than predicting no change. There were too few cases to judge dielectric constant κ. No formation energy or thermal conductivity was compared.", "properties": {"density": {"bar": "met", "least_change_taken_as_resolved": "10%"}, "Young's modulus": {"bar": "missed, with an error in a change of 20%, against a bar of 13% and 44% for predicting no change", "least_change_taken_as_resolved": "22%"}, "refractive index": {"bar": "missed, with an error in a change of 11%, against a bar of 3.5% and 22% for predicting no change", "least_change_taken_as_resolved": "13%"}, "mean bond length": {"bar": "missed, with an error in a change of 2.7% among films, against a bar of 2% and 22% for predicting no change", "least_change_taken_as_resolved": "4%"}, "mean coordination number": {"bar": "missed, with an error in a change of 13% (15% among films), against a bar of 10% and 69% for predicting no change", "least_change_taken_as_resolved": "17%"}}, "failed": {"Tauc gap, between like materials": "an error in a change of 29%, against a bar of 9% and 24% for predicting no change"}}, "atoms_in_the_cell": {"Ge": 19, "Sb": 38, "Se": 18, "Te": 24}, "density_g_per_cm3": 5.481, "youngs_modulus_gpa": 19.315, "mean_coordination": 2.808, "mean_bond_length_angstrom": 2.73, "formation_energy_ev_per_atom": 0.015, "bulk_modulus_gpa": 18.468, "shear_modulus_gpa": 7.285, "failures": [], "structure_from_the_learned_potential": {"cubic_cell_side_angstrom": 14.519, "positions_angstrom": {"Ge": [[7.134, 5.614, 7.626], [1.083, 5.126, 13.479], [12.973, 8.859, 0.32], [3.304, 2.877, 10.544], [3.453, 6.793, 11.368], [7.196, 2.663, 9.94], [8.399, 3.993, 4.419], [10.959, 8.442, 13.334], [2.575, 3.273, 12.866], [13.466, 12.66, 8.48], [5.003, 8.579, 5.904], [12.32, 13.01, 5.309], [0.176, 11.065, 3.1], [9.359, 11.465, 10.904], [11.85, 2.206, 2.875], [1.454, 7.113, 6.44], [10.083, 4.69, 0.597], [4.225, 5.051, 9.67], [11.125, 7.639, 3.179]], "Sb": [[13.102, 2.146, 12.604], [1.603, 8.871, 2.583], [12.4, 10.176, 8.767], [4.804, 6.569, 13.699], [4.551, 3.485, 0.112], [0.694, 12.197, 14.058], [8.344, 1.313, 1.608], [2.738, 2.814, 3.317], [13.076, 4.572, 14.276], [5.325, 2.614, 4.697], [8.613, 9.105, 7.421], [8.408, 12.444, 2.103], [1.394, 12.494, 9.583], [7.987, 9.975, 3.604], [5.725, 11.04, 5.035], [12.948, 10.647, 11.582], [11.447, 13.946, 2.967], [13.137, 5.74, 8.192], [6.947, 10.025, 13.611], [3.064, 13.276, 5.09], [10.355, 12.899, 12.958], [7.611, 13.935, 12.751], [3.576, 0.873, 1.368], [1.036, 9.361, 14.329], [6.165, 8.495, 1.9], [9.662, 10.799, 0.151], [5.271, 1.089, 11.012], [10.42, 3.212, 8.364], [0.572, 9.695, 9.899], [9.165, 13.368, 7.063], [4.572, 2.105, 7.422], [1.827, 3.066, 7.034], [9.258, 5.079, 12.392], [9.784, 8.912, 10.121], [13.876, 5.156, 4.285], [1.203, 1.598, 9.436], [3.959, 9.644, 13.278], [5.292, 6.577, 4.086]], "Se": [[13.851, 3.233, 10.314], [1.061, 6.673, 11.699], [4.632, 5.179, 7.248], [9.953, 13.322, 9.52], [10.227, 5.729, 8.209], [3.804, 9.078, 10.74], [6.248, 8.087, 8.034], [10.533, 11.48, 5.937], [10.726, 1.832, 0.64], [1.44, 5.943, 8.472], [2.026, 5.736, 4.604], [6.334, 2.214, 13.181], [6.562, 4.95, 10.422], [7.954, 2.544, 7.625], [7.716, 6.377, 5.02], [2.734, 9.131, 6.527], [13.331, 7.191, 2.037], [13.322, 3.716, 6.508]], "Te": [[3.166, 12.457, 12.755], [5.307, 14.505, 3.588], [14.496, 11.561, 5.672], [10.882, 4.896, 3.652], [12.277, 10.874, 1.936], [1.26, 1.003, 5.027], [11.837, 6.13, 11.951], [4.257, 13.764, 7.58], [4.055, 10.413, 2.261], [6.714, 11.676, 11.208], [9.531, 7.39, 0.946], [1.18, 1.16, 13.41], [7.622, 4.126, 1.76], [12.505, 0.255, 7.234], [6.116, 12.82, 0.386], [7.05, 11.498, 7.622], [13.605, 13.398, 11.08], [9.251, 0.867, 4.279], [2.568, 6.078, 0.917], [1.176, 13.295, 2.154], [7.608, 7.856, 11.889], [13.403, 7.734, 6.115], [9.65, 2.446, 11.151], [14.301, 3.052, 2.088]]}}, "structure_relaxed_by_dft": {"cubic_cell_side_angstrom": 14.703, "positions_angstrom": {"Ge": [[7.149, 5.838, 7.495], [1.172, 5.196, 13.621], [13.002, 8.681, 0.38], [3.379, 2.925, 10.722], [3.475, 6.833, 11.445], [7.279, 2.775, 10.192], [8.417, 3.444, 4.408], [11.466, 8.572, 12.96], [2.555, 3.24, 13.045], [13.971, 13.194, 8.593], [5.007, 8.827, 5.685], [12.841, 13.279, 5.36], [14.586, 11.142, 3.319], [9.434, 11.665, 10.843], [12.155, 2.085, 3.266], [1.473, 7.381, 6.533], [10.417, 4.606, 0.961], [4.422, 5.064, 9.912], [10.732, 7.67, 3.319]], "Sb": [[13.339, 2.249, 12.587], [1.723, 9.265, 2.84], [12.613, 10.875, 9.127], [4.843, 6.641, 13.77], [4.535, 3.359, 0.115], [14.664, 11.942, 14.213], [8.987, 0.998, 1.358], [2.563, 2.936, 3.39], [13.353, 4.637, 14.315], [5.38, 2.722, 4.701], [8.762, 9.335, 7.196], [8.719, 12.219, 1.987], [1.628, 12.789, 10.384], [8.043, 9.971, 3.684], [5.682, 11.264, 4.754], [13.214, 10.457, 11.942], [12.645, 14.097, 2.825], [13.482, 5.948, 8.393], [6.898, 10.139, 13.269], [2.941, 13.54, 5.03], [10.581, 12.682, 13.052], [7.955, 14.029, 13.119], [3.348, 0.966, 1.434], [0.911, 9.261, 0.061], [6.465, 8.484, 1.782], [9.779, 10.472, 14.68], [5.316, 1.12, 11.028], [10.556, 3.279, 8.798], [0.536, 9.997, 9.992], [9.613, 13.657, 7.014], [4.694, 2.064, 7.437], [1.991, 3.236, 7.126], [9.495, 5.141, 13.012], [9.881, 9.094, 10.057], [13.766, 5.502, 4.48], [1.34, 1.68, 9.479], [4.001, 9.524, 13.42], [5.131, 6.824, 3.85]], "Se": [[14.386, 3.449, 10.5], [1.114, 6.777, 11.871], [4.709, 5.232, 7.502], [10.155, 13.566, 9.58], [10.461, 5.761, 8.76], [3.81, 9.126, 10.844], [6.357, 8.342, 7.736], [10.981, 11.762, 5.866], [11.381, 1.893, 0.822], [1.523, 6.31, 8.614], [1.852, 5.928, 4.747], [6.147, 1.806, 13.414], [6.673, 5.025, 10.755], [8.107, 2.604, 7.944], [7.353, 6.057, 4.965], [2.839, 9.355, 6.592], [12.767, 6.939, 2.014], [13.562, 3.951, 6.714]], "Te": [[2.575, 12.437, 13.048], [5.284, 0.182, 3.499], [0.293, 11.814, 5.906], [10.737, 5.219, 4.526], [12.098, 10.779, 1.718], [1.212, 1.159, 5.207], [12.064, 6.023, 12.068], [4.232, 13.953, 7.478], [4.116, 10.647, 2.221], [6.793, 12.133, 11.183], [9.118, 7.164, 1.159], [1.04, 1.233, 13.726], [7.92, 3.668, 1.678], [12.56, 0.377, 7.239], [6.386, 12.799, 0.444], [7.372, 11.772, 7.372], [13.877, 13.998, 11.147], [9.36, 0.602, 4.081], [2.679, 6.137, 0.896], [0.707, 13.51, 2.269], [7.55, 8.15, 11.366], [13.609, 8.086, 6.412], [9.593, 2.56, 11.565], [14.441, 3.433, 2.362]]}}, "run_times": ["melt and quench on a learned NEP in LAMMPS, and an anneal on PET-MAD-S 1.6, 6 runs (99 to 101 atoms): 716 to 1,007 s each on 4 vCPUs (AMD EPYC, Intel Xeon).", "r²SCAN+rVV10 relaxation in VASP, 6 runs (99 to 101 atoms): 645 to 1,759 s each on 16 vCPUs (AMD EPYC, Intel Xeon).", "a step, with no result, 4 runs: 105 to 6,996 s each on 16 vCPUs (AMD EPYC, Intel Xeon).", "r²SCAN+rVV10 elastic constants in VASP, 6 runs (99 to 101 atoms): 921 to 1,729 s each on 16 vCPUs (AMD EPYC, Intel Xeon).", "HSE06 levels in VASP, 4 runs (99 to 101 atoms): 154 to 231 s each on 16 vCPUs (AMD EPYC, Intel Xeon).", "r²SCAN optical spectrum in VASP, 4 runs (99 to 101 atoms): 444 to 1,294 s each on 16 vCPUs (AMD EPYC, Intel Xeon)."]}